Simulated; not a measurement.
{"title": "On LaF₃(0001), one La atom takes 1 acnac in exchange for the surface's halide", "sort": "ligand exchange", "process": "A model of a step in thermal atomic layer etching. Materials and reagents are varied systematically, so this pair needn't be a known or workable etch.", "surface": "LaF₃(0001). The reacting atom is one of the top La atoms, chosen for its low coordination. It starts with 9 F as neighbours, of which no F is terminal.", "notation": "Each energy is that of its equation's right side less the left, so it's negative where energy is released. What isn't in square brackets is a gas. acnac is 4-iminopent-2-en-2-olate.", "series": [{"series": "On fluorides and fluorinated surfaces, a metal atom takes 1 acnac in exchange for the surface's halide", "what_changes": "the surface", "here": "LaF₃(0001)"}, {"series": "On LaF₃(0001), one La atom takes 1 of an anionic ligand in exchange for the surface's halide", "what_changes": "the ligand", "here": "acnac"}, {"series": "On LaF₃(0001), one La atom takes one acnac after another", "what_changes": "their number", "here": 1}], "method": {"slab": "The slab was cut from the crystal, at r²SCAN+rVV10's lattice, as a stoichiometric and nonpolar one whose ending the learned potential PET-MAD chose. Both its sides were relaxed in r²SCAN+rVV10 before its lowest atoms were held. For this record DFT relaxed all but the 24 held atoms of the slab's 108 (La₂₇F₈₁), in a periodic cell of 12.39 by 12.39 Å at 60° (1.33 nm²) that is 30 Å high.", "dft": "Plane-wave PAW DFT in our DFT code, with a cutoff of 570 eV (around which the plane waves fade out), the Γ point alone, Gaussian smearing of 0.02 eV and a dipole correction. Each gas is one molecule in a box, at the same cutoff. Structures were converged on r²SCAN+rVV10's own forces, to 0.03 eV/Å unless a doubt says otherwise, by our optimiser, in which a learned potential only chooses the next point. Each energy is then a single point with a search for lower electronic states, magnetic ones included. The values in HSE06-D3(BJ), rev-vdW-DF2, RPBE and ωB97M-V are such single points on r²SCAN+rVV10's structures, and not those methods' own minima or saddles. RPBE has no dispersion term, so can put a state that dispersion binds, as it does a large adsorbed molecule, far too high.", "search": "Each changed surface was searched with the potential PET-MAD-S 1.6, learned from r²SCAN without spin, with D3(BJ) added, in 144 to 480 relaxations from random starts, short hot dynamics, ligands placed anew and hops of anions. Only forms in which every ligand is whole and bonded to the reacting atom, and no other metal atom has moved by over 1.6 Å, were counted. Those counts include a deeper search, from new starts and with more moves of anions, for the surface without its La atom and 3 F. The vacancy was also searched without the limit on moves, which gained 0.1 eV at most. Molecules' shapes and spins were searched with the learned potential OrbMol-v2. DFT relaxed the lowest one or few of each, and its own lowest is given. A lower form may exist.", "crystal": "The bulk crystal is LaF₃ in the space group P-3c1, relaxed in r²SCAN+rVV10, with a 4×4×3 mesh of k-points."}, "known_errors": ["This sort missed our check against the temperatures at which chlorosilanes and TiCl₄ begin to etch fluoride powders, which tests only an order. Over 17 cases, the energy of an atom's whole removal from one flat face in r²SCAN+rVV10 put 28 of 38 like pairs (74%) in the measured order, where the mark was 75% and chance gives 50%. Those cases rest on seven slabs, and no other ligand or sort of surface was tested.", "A search with twice the effort and another seed led DFT to a form of one of the changed surfaces over 0.1 eV lower in 11 of 46 repeated cases (by up to 1.33 eV). Those repeats were made without any deeper search. On halides, slabs with 1.5 to 2.1 times the atoms changed 12 cases' energies by 0.076 eV on average (2.1% of their mean size), and by at most 0.22. VASP, on the same structures and where it found the same total moments, changed 26 cases' energies by 0.035 eV on average (1.3% of their mean size), and by at most 0.18. A finer k-mesh changed 24 cases' energies by 0.007 eV on average (0.2% of their mean size), and by at most 0.08.", "With two or more ligands on the atom, one search alone can miss a far lower form. ", "Molecules and crystals passed our check of the changes between like cases, against measured or tabulated enthalpies, which include the vibrations that these energies lack. r²SCAN+rVV10's mean errors, with their shares of the enthalpies' mean size, were 0.17 eV (5%) for 19 sublimations of halides, 0.10 eV (9%) for 13 gaseous dimers and adducts, 0.31 eV (33%) for 9 gas reactions that each exchange two to four F for Cl (half of it from InF₃ alone) and 0.33 eV (35%) for 4 reactions that form gaseous acetylacetonates. In the first two groups its values mostly lie above the enthalpies. On r²SCAN+rVV10's structures the four shares were 4, 8, 50 and 52% in HSE06-D3(BJ); 11, 10, 39 and 46% in rev-vdW-DF2; 43, 42, 41 and 53% in RPBE; 4, 5, 35 and 24% in ωB97M-V.", "Energies are electronic ones, extrapolated to no smearing, with no zero-point, thermal or entropy terms and no spin–orbit coupling. They hold for this slab and coverage, and the slab's size wasn't varied for this case.", "These are differences between minima. No barrier was calculated, nor any decomposition of the ligands, and each gas is the one written molecule, though some would condense or form larger ones."], "values": [{"quantity": "energy to take up the last ligand from its acid", "definition": "[the starting surface] + Hacnac → [the surface with 1 acnac on its La atom and 1 F fewer] + HF", "eV": {"r²SCAN+rVV10": 0.24, "HSE06-D3(BJ)": 0.1, "rev-vdW-DF2": 0.34, "RPBE": 1.1, "ωB97M-V": 0.13}, "agreement": "The 4 methods with dispersion agree on the sign, and span 0.24 eV, or 100% of r²SCAN+rVV10's value. RPBE, without dispersion, has the same sign as r²SCAN+rVV10."}, {"quantity": "energy for the atom to leave with its ligands", "definition": "[the surface with 1 acnac on its La atom and 1 F fewer] → [the surface without its La atom and 3 F] + LaF₂(acnac)", "eV": {"r²SCAN+rVV10": 6.07, "HSE06-D3(BJ)": 5.7, "rev-vdW-DF2": 5.04, "RPBE": 2.12, "ωB97M-V": 6.27}, "agreement": "The 4 methods with dispersion agree on the sign, and span 1.23 eV, or 20% of r²SCAN+rVV10's value. RPBE, without dispersion, has the same sign as r²SCAN+rVV10."}, {"quantity": "energy for the atom to leave as its plain halide", "definition": "[the starting surface] → [the surface without its La atom and 3 F] + LaF₃", "eV": {"r²SCAN+rVV10": 6.3, "HSE06-D3(BJ)": 5.88, "rev-vdW-DF2": 5.32, "RPBE": 3.04, "ωB97M-V": 6.5}, "agreement": "The 4 methods with dispersion agree on the sign, and span 1.18 eV, or 19% of r²SCAN+rVV10's value. RPBE, without dispersion, has the same sign as r²SCAN+rVV10."}, {"quantity": "energy of the whole removal from this site", "definition": "[the starting surface] + Hacnac → [the surface without its La atom and 3 F] + LaF₂(acnac) + HF", "eV": {"r²SCAN+rVV10": 6.32, "HSE06-D3(BJ)": 5.79, "rev-vdW-DF2": 5.38, "RPBE": 3.22, "ωB97M-V": 6.41}, "agreement": "The 4 methods with dispersion agree on the sign, and span 1.03 eV, or 16% of r²SCAN+rVV10's value. RPBE, without dispersion, has the same sign as r²SCAN+rVV10."}, {"quantity": "energy of the whole removal from the bulk crystal", "definition": "[one La atom's share of the bulk crystal] + Hacnac → LaF₂(acnac) + HF", "eV": {"r²SCAN+rVV10": 4.58, "HSE06-D3(BJ)": 4.32, "rev-vdW-DF2": 3.99, "RPBE": 2.56, "ωB97M-V": 4.64}, "agreement": "The 4 methods with dispersion agree on the sign, and span 0.65 eV, or 14% of r²SCAN+rVV10's value. RPBE, without dispersion, has the same sign as r²SCAN+rVV10."}], "states": {"about": "All of these are r²SCAN+rVV10's, unless a key names another method. An atom's number is its place in the cell, and a bonded neighbour is any atom within about 1.3 times the sum of the covalent radii. A slab's gap and edges are those of the whole thin slab at its k-points, surface states and underside included, so they aren't the material's own. Where a molecule has no bound empty level, its LUMO is a state of its box. The dipole is the whole cell's, and is positive where its positive end is on top. Numbers differ from state to state. Positions are those of the reacting atom, its ligands and their bonded neighbours, or of the atoms around a vacancy, with the vacuum along +z.", "each": [{"state": "the starting surface", "formula": "La₂₇F₈₁", "bonded_neighbours_Å": {"La27": "9 F at 2.37 to 2.97"}, "bonds_that_tie_it_to_the_surface_Å": {"La27": [2.37, 2.41, 2.42, 2.43, 2.48, 2.49, 2.51, 2.59, 2.97]}, "bader_charges_e": {"La27": 2.39}, "gap_eV": {"r²SCAN+rVV10": 6.93, "HSE06-D3(BJ)": 9.03}, "band_edges_from_the_vacuum_eV": {"r²SCAN+rVV10": {"highest_filled": -8.97, "lowest_empty": -2.04}, "HSE06-D3(BJ)": {"highest_filled": -10.04, "lowest_empty": -1.01}}, "dipole_e_Å": 0.01, "positions_Å": "La27 4.07 2.27 14.47; F65 6.55 1.16 13.26; F75 4.26 2.13 12.07; F83 3.93 4.47 13.26; F84 1.91 1.52 13.26; F85 4.13 0.00 13.67; F86 2.06 3.58 15.10; F87 6.19 3.58 14.66; F98 5.65 0.96 15.67; F99 2.54 0.83 15.67"}, {"state": "the surface with 1 acnac on its La atom and 1 F fewer", "formula": "La₂₇C₅H₈NOF₈₀", "other_starts_relaxed_by_dft_lie_higher_by_eV": [0.0, 0.01, 0.13], "bonded_neighbours_Å": {"La27": "8 F at 2.42 to 2.86, N114 2.53, O108 2.57"}, "bonds_that_tie_it_to_the_surface_Å": {"La27": [2.42, 2.46, 2.49, 2.52, 2.55, 2.57, 2.7, 2.86]}, "ligands'_bonds_to_metal_atoms_Å": ["acnac: O108–La7 2.52, O108–La27 2.57, N114–La27 2.53"], "rise_from_its_starting_place_Å": 0.13, "bader_charges_e": {"La27": 2.36, "O108": -1.28, "N114": -1.29, "sum over the ligands": -0.69}, "gap_eV": {"r²SCAN+rVV10": 3.67, "HSE06-D3(BJ)": 4.57}, "band_edges_from_the_vacuum_eV": {"r²SCAN+rVV10": {"highest_filled": -5.45, "lowest_empty": -1.77}, "HSE06-D3(BJ)": {"highest_filled": -5.89, "lowest_empty": -1.32}}, "dipole_e_Å": 0.46, "positions_Å": "La7 6.09 -1.19 14.43; La27 4.09 2.27 14.60; F65 6.45 1.21 13.39; F75 4.23 2.12 12.06; F83 4.02 4.50 13.32; F84 1.88 1.47 13.27; F85 2.04 3.63 15.04; F86 6.22 3.60 14.72; F97 4.13 0.00 13.77; F98 2.45 0.81 15.70; O108 5.63 0.75 15.98; C109 5.79 0.53 17.26; C110 6.46 -0.78 17.61; C111 5.41 1.38 18.27; C112 4.75 2.63 18.12; C113 4.62 3.45 19.38; N114 4.28 3.07 17.00; H115 5.80 -1.61 17.34; H116 7.41 -0.89 17.09; H117 6.66 -0.86 18.68; H118 5.67 1.08 19.27; H119 5.60 3.64 19.82; H120 4.12 4.40 19.19; H121 4.04 2.89 20.13; H122 3.89 4.00 17.09"}, {"state": "Hacnac", "formula": "C₅H₉NO", "bonded_neighbours_Å": {"H1": "N8 1.02"}, "bader_charges_e": {"H1": 0.51, "O2": -1.21, "N8": -1.28}}, {"state": "HF", "formula": "HF", "bonded_neighbours_Å": {"H1": "F2 0.92"}, "bader_charges_e": {"H1": 0.72, "F2": -0.72}}, {"state": "the surface without its La atom and 3 F", "formula": "La₂₆F₇₈", "other_starts_relaxed_by_dft_lie_higher_by_eV": [0.05, 0.15], "bonded_neighbours_Å": {"F82": "La15 2.37, La26 2.47, La14 2.67", "F73": "La25 2.37, La26 2.58, La24 2.66", "F81": "La5 2.45, La24 2.46, La22 2.61", "F94": "La7 2.43, La19 2.55, La25 2.61", "F84": "La19 2.33, La22 2.37", "F83": "La7 2.31, La14 2.42", "F95": "La14 2.32, La15 2.37", "La15": "8 F at 2.37 to 2.96"}, "gap_eV": {"r²SCAN+rVV10": 6.39, "HSE06-D3(BJ)": 8.53}, "dipole_e_Å": 0.2, "positions_Å": "La15 0.14 2.26 14.46; F73 4.30 2.24 11.92; F81 4.04 4.77 13.41; F82 2.01 1.29 13.35; F83 4.10 -0.75 15.29; F84 -5.83 3.83 15.07; F94 6.53 1.07 13.49; F95 1.17 0.60 15.81"}, {"state": "LaF₂(acnac)", "formula": "LaC₅H₈NOF₂", "bonded_neighbours_Å": {"La1": "F2 2.12, F3 2.13, O4 2.33, N10 2.52"}, "bader_charges_e": {"La1": 2.24, "F2": -0.76, "F3": -0.76, "O4": -1.28, "N10": -1.3}, "homo_lumo_gap_eV": {"r²SCAN+rVV10": 3.51, "HSE06-D3(BJ)": 4.31}, "positions_Å": "La1 8.40 11.17 10.16; F2 6.41 10.69 9.60; F3 8.66 12.49 11.81; O4 10.08 11.05 8.55; C5 11.05 10.28 8.19; C6 11.85 10.75 7.01; C7 11.38 9.10 8.82; C8 10.73 8.52 9.94; C9 11.30 7.21 10.42; N10 9.69 9.04 10.57; H11 11.18 10.88 6.15; H12 12.26 11.74 7.23; H13 12.65 10.07 6.75; H14 12.22 8.54 8.42; H15 12.36 7.33 10.67; H16 10.77 6.82 11.29; H17 11.25 6.47 9.62; H18 9.42 8.44 11.33"}, {"state": "LaF₃", "formula": "LaF₃", "bonded_neighbours_Å": {"La1": "F2 2.10, F3 2.10, F4 2.10"}, "bader_charges_e": {"La1": 2.24, "F4": -0.75}}]}, "run_times": ["r²SCAN+rVV10 relaxation in our DFT code, with the learned potential PET-MAD choosing the steps, 11 runs (104 to 122 atoms): 36 to 169 s each on 16 vCPUs (AMD EPYC, Intel Xeon).", "r²SCAN+rVV10 single point in our DFT code, with a search for lower electronic states, 11 runs (104 to 122 atoms): 54 to 214 s each on 16 vCPUs (AMD EPYC, Intel Xeon).", "search for low forms with the learned potential PET-MAD and D3(BJ), 5 runs (104 to 122 atoms): 1,548 to 3,701 s each on 16 vCPUs (AMD EPYC, Intel Xeon).", "search for low forms with the learned potential PET-MAD and D3(BJ) (108 atoms): 1,878 s on 32 vCPUs (AMD EPYC).", "rev-vdW-DF2 single point in our DFT code, with a search for lower electronic states, 4 runs (104 to 122 atoms): 42 to 132 s each on 16 vCPUs (AMD EPYC, AMD EPYC 9755).", "RPBE single point in our DFT code, with a search for lower electronic states, 4 runs (104 to 122 atoms): 34 to 174 s each on 16 vCPUs (AMD EPYC, Intel Xeon).", "HSE06-D3(BJ) single point in our DFT code, with a search for lower electronic states, 3 runs (104 to 122 atoms): 15 to 19 s each on one H100.", "ωB97M-V single point in our DFT code, with a search for lower electronic states, 3 runs (104 to 108 atoms): 33 to 36 s each on one H200.", "ωB97M-V single point in our DFT code, with a search for lower electronic states (122 atoms): 46 s on one H100.", "search for a molecule's low forms with the learned potential OrbMol-v2, 4 runs (2 to 18 atoms): 16 to 68 s each on 8 vCPUs (AMD EPYC, Intel Xeon).", "r²SCAN+rVV10 relaxation of a molecule in our DFT code, with the learned potential OrbMol-v2 choosing the steps, 4 runs (2 to 18 atoms): 12 to 50 s each on 16 vCPUs (AMD EPYC).", "r²SCAN+rVV10 single point of a molecule in our DFT code, with a search for lower electronic states, 3 runs (2 to 16 atoms): 30 to 53 s each on 8 vCPUs (AMD EPYC).", "rev-vdW-DF2 single point of a molecule in our DFT code, with a search for lower electronic states, 3 runs (2 to 16 atoms): 18 to 33 s each on 8 vCPUs (AMD EPYC).", "RPBE single point of a molecule in our DFT code, with a search for lower electronic states, 3 runs (2 to 16 atoms): 9 to 18 s each on 8 vCPUs (AMD EPYC).", "HSE06-D3(BJ) single point of a molecule in our DFT code, with a search for lower electronic states (16 atoms): 19 s on one H200.", "ωB97M-V single point of a molecule in our DFT code, with a search for lower electronic states (16 atoms): 20 s on one H200.", "HSE06-D3(BJ) single point of a molecule in our DFT code, with a search for lower electronic states, 2 runs (2 to 4 atoms): 19 to 27 s each on 8 vCPUs (AMD EPYC).", "ωB97M-V single point of a molecule in our DFT code, with a search for lower electronic states, 2 runs (2 to 4 atoms): 66 to 84 s each on 8 vCPUs (AMD EPYC).", "r²SCAN+rVV10 single point of a molecule in our DFT code, with a search for lower electronic states (18 atoms): 86 s on 16 vCPUs (Intel Xeon 6975P-C).", "rev-vdW-DF2 single point of a molecule in our DFT code, with a search for lower electronic states (18 atoms): 56 s on 16 vCPUs (AMD EPYC).", "RPBE single point of a molecule in our DFT code, with a search for lower electronic states (18 atoms): 45 s on 16 vCPUs (Intel Xeon).", "HSE06-D3(BJ) single point of a molecule in our DFT code, with a search for lower electronic states (18 atoms): 13 s on one H100.", "ωB97M-V single point of a molecule in our DFT code, with a search for lower electronic states (18 atoms): 27 s on one H100.", "HSE06-D3(BJ) single point in our DFT code, with a search for lower electronic states (104 atoms): 16 s on one H200.", "r²SCAN+rVV10 single point of the bulk crystal in our DFT code, with a search for lower electronic states (24 atoms): 11 s on 16 vCPUs (AMD EPYC).", "rev-vdW-DF2 single point of the bulk crystal in our DFT code, with a search for lower electronic states (24 atoms): 9 s on 16 vCPUs (AMD EPYC).", "RPBE single point of the bulk crystal in our DFT code, with a search for lower electronic states (24 atoms): 9 s on 16 vCPUs (AMD EPYC).", "HSE06-D3(BJ) single point of the bulk crystal in our DFT code, with a search for lower electronic states (24 atoms): 364 s on 16 vCPUs (AMD EPYC).", "ωB97M-V single point of the bulk crystal in our DFT code, with a search for lower electronic states (24 atoms): 36 s on one H200."]}